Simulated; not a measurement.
{"formula": "Ca2CuFeO3Se", "space_group": "P4/nmm", "property": "vacancy", "of": {"defect": "Cu vacancy", "charge": 0}, "method": {"name": "r²SCAN supercell, relaxed in a fixed cell", "program": "dft", "known_error": "In 25 pure metals the vacancy's energy was 0.3 eV from the measured one on average and up to 1.1 eV off, and five vacancies other than O's in compounds with a gap were 0.2 to 1.1 eV too low; no alloy or metallic compound was checked, and of magnetic compounds only two oxides, whose O vacancies were 0.3 and 0.9 eV too high."}, "notes": ["It is in an antiferromagnetic supercell of 128 atoms that repeats every 10.8 Å.", "This functional tends to spread holes that may really be localised, with a distortion and a deep level, and no starting structure was made to localise a single one.", "Only the neutral defect was calculated, though in a crystal with a gap a charged one may cost less.", "The remaining notes are on the crystal's structure and ground state.", "r²SCAN can choose the wrong magnetic order, or give one to a crystal that really has none."], "caution": "Some of these results are doubtful; see the notes after them.", "values": {"formation_energy_with_its_atom_put_in_its_element_eV": 0.01, "the_same_with_no_atom_moved_eV": 0.09, "element_as": "fcc Cu (space group Fm-3m)", "change_of_net_moment_muB": null}, "structure": {"origin_choice": 2, "cell": {"a": 3.835, "c": 15.341}, "sites": [["Ca", "2c", 0.25, 0.25, 0.199], ["Ca", "2c", 0.25, 0.25, 0.4158], ["Cu", "2a", 0.75, 0.25, 0], ["Fe", "2c", 0.25, 0.25, 0.6836], ["O", "2c", 0.25, 0.25, 0.5608], ["O", "4f", 0.75, 0.25, 0.2947], ["Se", "2c", 0.25, 0.25, 0.896]], "relaxed_in": "r²SCAN", "starting_structure": "a calculated one from the Open Quantum Materials Database"}, "ground_state": {"method": "r²SCAN", "program": "dft", "energy_above_hull_meV_per_atom": 11, "magnetic_order": "antiferromagnetic"}, "notes_on_the_results": {"notes": ["Another defect let the crystal relax to a form that is 2 meV per atom lower, so the crystal is unstable at 0 K, and these numbers are for the undistorted form.", "Relaxing moves the nearest atoms: 4 Se by 0.02 Å inwards; 4 Cu by 0.06 Å inwards.", "It has no net moment in this cell, where both spins share an odd number of electrons equally, though a lone vacancy would have at least one unpaired. The crystal's gap in r²SCAN is 0.79 eV, and the vacancy leaves 1.0 holes in the valence band or near it.", "A learned potential (PET-OMat) finds the crystal itself ready to distort, which may be its own error, so DFT started from the undistorted crystal. Other minima weren't looked for, and one may be lower.", "The crystal lies above a mixture that has elemental Cu, so Cu's chemical potential in it may be above the element's, which would raise the energy by as much.", "The remaining notes are on the crystal's structure and ground state.", "Without a U, the gap in r²SCAN of a compound with moments on an open d shell can be several times too narrow."]}, "run_times": {"this_property": ["The learned potential PET-OMat, relaxations of a supercell with a vacancy (127 atoms, 1 defect position): 97 s on 16 vCPUs (AMD EPYC).", "r²SCAN relaxation in a fixed cell, 2 runs (8 k-points, spin-polarised): 3.2 min (127 atoms, 5 steps) and 4.8 min (128 atoms, 4 steps) on 16 vCPUs (Intel Xeon).", "r²SCAN single point, 5 runs (spin-polarised): from 20 s (32 atoms, 32 k-points) to 5.3 min (127 atoms, 36 k-points) on 16 vCPUs, summing to 8.6 min.", "Together these used 4.9 vCPU-hours.", "Its runs, timed or not, include those on the perfect crystal, but not any shared ones behind its element's energy."]}}